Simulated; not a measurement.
{"formula": "Ni3ZnSi5", "space_group": "C2/c", "property": "orbital make-up of the electronic states", "method": {"name": "r²SCAN, with Löwdin's projections of the states", "program": "our DFT code", "known_error": "In our tests on 61 crystals, our DFT code and VASP agreed within 0.05 eV on a centre and 1 point on a share nine times in ten, but another choice of orbitals often changes a share by 10 to 60% of itself, and typically moves a centre by 0.1 eV, or by 0.3 for an early metal's d and 0.7 for a metal's p."}, "notes": ["Our DFT code projects the states on free atoms' orbitals, made orthogonal by Löwdin's method, and our own script averages over energy, so counts and shares are approximate.", "A shell's centre is the mean energy of the middle 80% of its filled states, over all its element's atoms, and its marks are the means around their 10% and 90% points. Its count includes its share of the bonds, so a formally empty shell has one too.", "In our tests against measurement (in arXiv:1505.05245 and arXiv:2007.11150), r²SCAN put the d states of Zn and Cd 1.6 to 3.2 eV too high.", "Energies are from the Fermi level, and states are counted down to −12 eV, or −17 for Zn 3d and Si 3p. A shell may have gaps between its marks, so its centre is a mean and needn't be a level. Weight in a distant band can pull a mark far out, and the centre too.", "Densities of states are of both spins, and are converged to about 5%, except beside narrow peaks and in dips. Those at the Fermi level are averaged over about 0.1 eV, so beside a steep edge they take in its tail.", "The rest of the states lies in shells that aren't named, such as most elements' outer s, or in no orbital, as between the atoms. Most metals' empty p shells aren't projected on, so their neighbours' counts and shares take in part of that weight."], "values": {"filled_shells": {"Ni 3d": {"electrons_per_atom": 8.9, "centre_eV": -3.23, "lower_mark_eV": -5.1, "upper_mark_eV": -1.8}, "Zn 3d": {"electrons_per_atom": 9.9, "centre_eV": -7.65, "lower_mark_eV": -8.1, "upper_mark_eV": -6.8}, "Si 3p": {"electrons_per_atom": 2.9, "centre_eV": -4.66, "lower_mark_eV": -9.4, "upper_mark_eV": -1.1}}, "states_at_the_fermi_level_per_eV_per_atom": 0.22, "mean_states_per_eV_per_atom_in_ranges_from_the_fermi_level": {"−1.5 to 0 eV": 0.34, "−0.3 to 0 eV": 0.23, "0 to 0.3 eV": 0.21, "0 to 1.5 eV": 0.23}, "shares_at_the_fermi_level_percent": {"Si 3p": 50, "Ni 3d": 23, "Zn 3d": 1, "the rest": 27}, "states_at_the_fermi_level_per_eV_per_atom_of_its_element": {"Ni 3d": 0.15, "Zn 3d": 0.013, "Si 3p": 0.2}}, "structure": {"cell": {"a": 12.092, "b": 5.409, "c": 7.598, "beta": 108.43}, "sites": [["Ni", "4a", 0, 0, 0], ["Ni", "8f", 0.1731, 0.4881, 0.3368], ["Zn", "4e", 0, 0.7363, 0.25], ["Si", "4e", 0, 0.2478, 0.25], ["Si", "8f", 0.1641, 0.2533, 0.5856], ["Si", "8f", 0.1659, 0.2487, 0.0801]], "relaxed_in": "r²SCAN", "starting_structure": "a guess, made by putting other elements into another crystal's structure, and relaxing or resizing it with learned potentials"}, "ground_state": {"method": "r²SCAN", "program": "our DFT code", "energy_above_hull_meV_per_atom": 0, "magnetic_order": "none"}, "notes_on_the_results": {"notes": ["Within 1.5 eV of the Fermi level the density of states, per eV and atom and averaged over about 0.1 eV, is highest (0.53) at the lower end of that range. Within 1.5 eV of the Fermi level it is lowest (0.18) at +0.45 eV."]}, "run_times": {"this_property": ["Our DFT code, r²SCAN single point with density of states (18 atoms, 245 k-points, 1,764-point k-mesh for the density of states): 74 s on 16 vCPUs (AMD EPYC)."]}}